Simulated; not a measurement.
{"subject": "A step of wet etching: the Cd–Se bond of Cd(OH)(H₂O)₂–SeH, attacked in water by Br₂, as an oxidant, with 3 further water molecules", "context": "The cluster is a free molecule that stands for one site of CdSe, with no lattice to hold it. A metal starts with at most four neighbours here, fewer than it has in many solids, and so may react far more easily than its film. Its levels include its uptake of water, which is taken to be fast, so they aren't like for like with a nonmetal's. It can take up only the case's own few waters, which it shares with any second metal, so it may still have too few. The etchant is met in bromine water, and HBr with an oxidant. Clusters and etchants are crossed systematically, so this needn't be a workable etch, and one step's rate isn't a film's etch rate.", "cluster_smiles": "[OH][Cd:1](<-[OH2])(<-[OH2])[SeH:2]", "etchant_smiles": "[Br:3][Br:4]", "numbered_atoms": "1 is the centre, 2 leaves it, and 3 or an atom like it attacks, and parts from 4. Protons on N, O, S and halogens are free to move, so the names are of the starting forms.", "total_charge": 0, "method": {"search": "A learned potential (OrbMol-v2), with a correction for the solvent that we fitted to DFT, searched at random for the complexes, intermediates and saddles, with protons passing directly or by way of the other molecules. It kept only paths on which the named etchant breaks the named bond, though a water may bind the centre too, and which leave the cluster's other bonds whole. So an attack by another of the molecules, on another bond or on a capping group may be faster. Most of that search ran on a quicker network that we taught to copy the potential, which then refined the lowest. A second search tried more of the waters on each metal, and other ways of sharing them and their protons, at the minima and saddles of the likelier paths, and a third did so again at those that then seemed to decide the barrier. DFT converged those that seemed clearly lower, and ωB97M-V chose among them. B3LYP-D4 binds each of a metal's ligands about 10 kJ/mol more weakly than ωB97M-V. That, and its liking for H₃O⁺, were then allowed for in choosing those forms, the paths and the side wells. All structures are closed shells, so no path by way of radicals, or of the solid's own electrons and holes, was searched.", "structures_and_vibrations": "B3LYP-D4 in PySCF, in a C-PCM continuum of water with SMD's radii (but at least 2 Å for metals), then converged the lowest candidates, followed each saddle downhill to both its ends by relaxations in short steps, and gave the vibrations, by differences of its forces. Its basis is def2-SVP on H to F, and def2-TZVP on heavier atoms without the main groups' f functions, with diffuse functions on N, chalcogens and halogens. Every structure, vibration and energy here is from DFT or beyond. ", "energies": "Final energies are single points by PySCF, in the def2-TZVPD basis with density fitting, in SMD's continuum of water at 25 °C, with SMD18's radii for Br and I and at least 2 Å for each metal. Elements past Kr have def2's scalar-relativistic core potentials, and there is no other relativity, no spin–orbit coupling and no counterpoise correction. The second continuum is C-PCM, with 1.2 times the van der Waals radii (1.32 Å for H, and at least 2.4 Å for metals) and no surface tensions. The values in a vacuum are on the same structures. There most ions with two or more negative charges don't bind their last electrons, which only the basis holds in. CCSD(T) is a composite estimate of its basis limit in a vacuum, with ωB97M-V's solvation energy added: Hartree–Fock in quadruple zeta, MP2's correlation extrapolated from triple and quadruple zeta (both by PySCF), and Psi4's DLPNO-CCSD(T) less its local MP2 in triple zeta, with its normal cut-offs, but for a tight one on pairs and looser ones on triples. The bases are jun-cc-pV(n+d)Z for H, B to F and Al to Cl, cc-pwCVnZ for the d block, and aug-cc-pwCVnZ less its highest diffuse shell for the heavier p block, with core potentials from Cu on. The d block's outer cores and the heavier p block's d shells are correlated, and other cores are frozen. On 14 small reactions of ours, the local approximation was 0.014 eV (0.6% of their mean size) from canonical CCSD(T) on average, and at most 0.04 eV (3%), and bound every complex a little too weakly.", "charges_and_bond_orders": "Charges, Wiberg's bond orders (both in intrinsic atomic orbitals) and frontier levels are ωB97M-V's in SMD. Atoms are numbered by their lines in that point's own structure, and angles are in degrees.", "free_energies": "A free energy adds to each method's energy the zero-point and thermal terms of a rigid rotor and harmonic oscillator, with Grimme's free-rotor entropy for soft modes, at 1 mol/L. Each state is the lowest arrangement that was found for it, with no symmetry number or entropy of conformers, so values are for one bond. Changes of conformer and of hydrogen bonds, the moves of protons away from an intermediate's centre or within the reactants' and products' complexes, and a metal's uptake of water are all taken to be fast.", "barriers_and_rates": "The barrier is the largest rise in free energy along the path, from the separate reactants, their complex, or any intermediate that is reached before that rise's top. B3LYP-D4, with estimated thermal terms, judges which minima off the path are so reached. But where such a minimum seemed deep enough to raise the barrier, and its way in lay within about 30 kJ/mol of that top, ωB97M-V at 25 °C settles it for all methods. Every method's barrier is along the path that is lowest by ωB97M-V, which needn't be its own lowest. Rates are Eyring's, with no tunnelling or recrossing. The continuum is that of pure water at 25 °C at every temperature, which is a rough stand-in for a hot or concentrated bath, and its own entropy is counted in the energy. Bringing molecules together costs a gas's entropy here, so a barrier from the separate reactants probably grows too fast with temperature, by roughly 15 kJ/mol in 100 K, and these rates give no reliable activation energy."}, "known_errors": "These calculations missed their check against measurements, in every method. On 31 measured rates of molecules in water, ωB97M-V's barriers are 13 kJ/mol (17%) off on average, which is over a hundredfold in rate. It orders 49 of 53 clearly different pairs of molecules' rates rightly, but its differences are about as far off as the measured ones are large. Against 19 etch rates of Si, Ge and their compounds, each taken as one site's barrier, it's 27 kJ/mol (30%) off, and orders only 16 of 21 clear pairs rightly, so it doesn't predict selectivities. Its 22 activation energies are 30 kJ/mol (51%) too low on average. No molecule tested an oxidation, fluoride's attack on Si, or any bond of Si or Ge but Si–O, and nothing tested HfO₂, ZrO₂, a low-k film or any III–V compound but AlN. For metals, ωB97M-V's barriers are 15 kJ/mol (29%) too low on average for eight exchanges on dissolved Al and Ga. Against nine etch rates of metals' oxides they are 44 (54%) too low, and order only 8 of 14 clear pairs rightly. The products' complex is the lowest oxidised form that was found, which may lie further steps beyond the last saddle. In our own tests, three new searches in place of the one, with an earlier and less thorough way of following them up, moved 102 barriers by 4 kJ/mol (6%) on average, 13 of them by over 10, and by at most 26. Converging and vibrating the structures again in a triple-zeta basis on every atom moved 21 smaller cases' barriers by 1.2 kJ/mol (1.4%) on average, and by at most 4. The forces leave out the grid's response. Adding it, on a finer grid, moved 34 structures' free energies by 0.3 kJ/mol on average (0.4% of a typical barrier), and by at most 3.", "separate_reactants": {"about": "The zero of every level is the cluster alone at 1 mol/L, and the etchant together with its waters at 1 mol/L, each in the continuum. Its metal has taken up no more water there, so the other levels include any that it then binds.", "cluster": {"centre": "Cd2", "centre's_charge": 1.43, "centre's_neighbours": [{"atoms": "Cd2–Se5", "group": "SeH, which leaves", "length_ang": 2.551, "bond_order": 0.45, "charge": -0.75}, {"atoms": "Cd2–O1", "group": "OH", "length_ang": 2.111, "bond_order": 0.25, "charge": -1.2, "hydrogen_bonds_accepted": 0, "angle_from_the_leaving_atom": 150}, {"atoms": "Cd2–O3", "group": "OH₂", "length_ang": 2.425, "bond_order": 0.06, "charge": -0.81, "hydrogen_bonds_accepted": 0, "angle_from_the_leaving_atom": 106}, {"atoms": "Cd2–O4", "group": "OH₂", "length_ang": 2.416, "bond_order": 0.06, "charge": -0.81, "hydrogen_bonds_accepted": 0, "angle_from_the_leaving_atom": 107}], "highest_filled_eV": -8.669, "lowest_empty_eV": 0.51, "imaginary_modes_counted_as_real_per_cm": ["85i", "64i"]}, "etchant_with_its_waters": {"molecules": "Br₂ + 3 H₂O", "highest_filled_eV": -10.141}}, "mechanism": "oxidation in several steps", "lowest_path_found": [{"point": "the reactants' complex", "molecules": "CdSeH₆O₃ + Br₂ + 3 H₂O", "free_energy_at_25_C_kJ_per_mol": {"ωB97M-V": 8.3, "PBE0-D3(BJ)": -2.1, "r²SCAN-D4": -5.5, "LC-ωPBE-D3(BJ)": 7.7, "ωB97M-V in C-PCM": -5.4}, "energy_without_thermal_terms_by_ωB97M-V_kJ_per_mol": -74.3, "centre": "Cd2", "centre's_charge": 1.44, "centre's_neighbours": [{"atoms": "Cd2–Se5", "group": "SeH, which leaves", "length_ang": 2.563, "bond_order": 0.44, "charge": -0.7}, {"atoms": "Cd2–O1", "group": "OH", "length_ang": 2.16, "bond_order": 0.2, "charge": -1.02, "hydrogen_bonds_accepted": 2, "angle_from_the_leaving_atom": 142}, {"atoms": "Cd2–O3", "group": "OH₂", "length_ang": 2.355, "bond_order": 0.09, "charge": -0.84, "hydrogen_bonds_accepted": 0, "angle_from_the_leaving_atom": 115}, {"atoms": "Cd2–O4", "group": "OH₂", "length_ang": 2.377, "bond_order": 0.08, "charge": -0.85, "hydrogen_bonds_accepted": 0, "angle_from_the_leaving_atom": 109}]}, {"point": "held point 1", "what": "No lower saddle was found for this part, in which Se5–Br7 forms. In its place this is the structure relaxed with Se5–Br7 held apart, from which DFT falls to the bonded side when it's let go.", "force_left_on_that_bond_eV_per_ang": 0.09, "free_energy_at_25_C_kJ_per_mol": {"ωB97M-V": 11.3, "PBE0-D3(BJ)": 6.4, "r²SCAN-D4": 9.4, "LC-ωPBE-D3(BJ)": 8.2, "ωB97M-V in C-PCM": -4.1}, "energy_without_thermal_terms_by_ωB97M-V_kJ_per_mol": -67.9, "centre": "Cd2", "centre's_charge": 1.43, "centre's_neighbours": [{"atoms": "Cd2–Se5", "group": "SeH, which leaves", "length_ang": 2.558, "bond_order": 0.45, "charge": -0.75}, {"atoms": "Cd2–O1", "group": "OH", "length_ang": 2.166, "bond_order": 0.2, "charge": -1.02, "hydrogen_bonds_accepted": 2, "angle_from_the_leaving_atom": 140}, {"atoms": "Cd2–O3", "group": "OH₂", "length_ang": 2.366, "bond_order": 0.08, "charge": -0.86, "hydrogen_bonds_accepted": 0, "angle_from_the_leaving_atom": 114}, {"atoms": "Cd2–O4", "group": "OH₂", "length_ang": 2.366, "bond_order": 0.08, "charge": -0.85, "hydrogen_bonds_accepted": 0, "angle_from_the_leaving_atom": 114}], "other_changing_bonds": [{"atoms": "Se5–Br7", "length_ang": 4.797, "bond_order": 0}]}, {"point": "intermediate 1", "what": "an intermediate with the bond whole, and no new group other than water on the metal", "molecules": "CdSeH₁₀O₅Br₂ + H₂O", "free_energy_at_25_C_kJ_per_mol": {"ωB97M-V": -55.9, "PBE0-D3(BJ)": -59.7, "r²SCAN-D4": -75.6, "LC-ωPBE-D3(BJ)": -49.9, "ωB97M-V in C-PCM": -63.3}, "energy_without_thermal_terms_by_ωB97M-V_kJ_per_mol": -128.6, "centre": "Cd2", "centre's_charge": 1.53, "centre's_neighbours": [{"atoms": "Cd2–Se5", "group": "SeH(Br), which leaves", "length_ang": 2.836, "bond_order": 0.17, "charge": -0.02}, {"atoms": "Cd2–O1", "group": "OH₂", "length_ang": 2.391, "bond_order": 0.09, "charge": -0.8, "hydrogen_bonds_accepted": 0, "angle_from_the_leaving_atom": 86}, {"atoms": "Cd2–O3", "group": "OH", "length_ang": 2.186, "bond_order": 0.22, "charge": -1.1, "hydrogen_bonds_accepted": 1, "angle_from_the_leaving_atom": 101}, {"atoms": "Cd2–O4", "group": "OH₂", "length_ang": 2.43, "bond_order": 0.07, "charge": -0.8, "hydrogen_bonds_accepted": 0, "angle_from_the_leaving_atom": 165}, {"atoms": "Cd2–O8", "group": "OH₂", "length_ang": 2.422, "bond_order": 0.08, "charge": -0.8, "hydrogen_bonds_accepted": 0, "angle_from_the_leaving_atom": 91}, {"atoms": "Cd2–O9", "group": "OH₂", "length_ang": 2.396, "bond_order": 0.09, "charge": -0.83, "hydrogen_bonds_accepted": 0, "angle_from_the_leaving_atom": 97}], "imaginary_modes_counted_as_real_per_cm": ["134i"]}, {"point": "held point 2", "what": "No lower saddle was found for this part, in which Br6–Br7 breaks. In its place this is the structure relaxed with Br6–Br7 held apart, from which DFT falls to the bonded side when it's let go.", "force_left_on_that_bond_eV_per_ang": 0.1, "free_energy_at_25_C_kJ_per_mol": {"ωB97M-V": -57.0, "PBE0-D3(BJ)": -45.8, "r²SCAN-D4": -52.3, "LC-ωPBE-D3(BJ)": -55.1, "ωB97M-V in C-PCM": -61.0}, "energy_without_thermal_terms_by_ωB97M-V_kJ_per_mol": -130.9, "note": "By ωB97M-V, with the thermal terms, it lies under a neighbouring minimum, and so is no barrier from that side.", "centre": "Cd2", "centre's_charge": 1.54, "centre's_neighbours": [{"atoms": "Cd2–Se5", "group": "SeH(Br), which leaves", "length_ang": 2.957, "bond_order": 0.11, "charge": 0.11}, {"atoms": "Cd2–O1", "group": "OH₂", "length_ang": 2.418, "bond_order": 0.08, "charge": -0.81, "hydrogen_bonds_accepted": 0, "angle_from_the_leaving_atom": 170}, {"atoms": "Cd2–O3", "group": "OH₂", "length_ang": 2.385, "bond_order": 0.09, "charge": -0.83, "hydrogen_bonds_accepted": 0, "angle_from_the_leaving_atom": 95}, {"atoms": "Cd2–O4", "group": "OH", "length_ang": 2.153, "bond_order": 0.25, "charge": -1.2, "hydrogen_bonds_accepted": 0, "angle_from_the_leaving_atom": 91}, {"atoms": "Cd2–O8", "group": "OH₂", "length_ang": 2.346, "bond_order": 0.11, "charge": -0.82, "hydrogen_bonds_accepted": 0, "angle_from_the_leaving_atom": 86}, {"atoms": "Cd2–O10", "group": "OH₂", "length_ang": 2.433, "bond_order": 0.08, "charge": -0.81, "hydrogen_bonds_accepted": 0, "angle_from_the_leaving_atom": 91}], "other_changing_bonds": [{"atoms": "Br6–Br7", "length_ang": 3.997, "bond_order": 0}]}, {"point": "intermediate 2", "what": "an intermediate with the bond whole, and no new group other than water on the metal, after the oxidant has split", "molecules": "CdSeH₁₀O₅Br⁺ + Br⁻ + H₂O", "free_energy_at_25_C_kJ_per_mol": {"ωB97M-V": -86.6, "PBE0-D3(BJ)": -83.7, "r²SCAN-D4": -88.5, "LC-ωPBE-D3(BJ)": -88.6, "ωB97M-V in C-PCM": -90.9}, "energy_without_thermal_terms_by_ωB97M-V_kJ_per_mol": -165.2, "centre": "Cd2", "centre's_charge": 1.54, "centre's_neighbours": [{"atoms": "Cd2–Se5", "group": "SeH(Br), which leaves", "length_ang": 2.948, "bond_order": 0.12, "charge": 0.09}, {"atoms": "Cd2–O1", "group": "OH", "length_ang": 2.176, "bond_order": 0.22, "charge": -1.09, "hydrogen_bonds_accepted": 1, "angle_from_the_leaving_atom": 98}, {"atoms": "Cd2–O3", "group": "OH₂", "length_ang": 2.39, "bond_order": 0.08, "charge": -0.81, "hydrogen_bonds_accepted": 0, "angle_from_the_leaving_atom": 165}, {"atoms": "Cd2–O4", "group": "OH₂", "length_ang": 2.37, "bond_order": 0.1, "charge": -0.81, "hydrogen_bonds_accepted": 0, "angle_from_the_leaving_atom": 81}, {"atoms": "Cd2–O9", "group": "OH₂", "length_ang": 2.399, "bond_order": 0.09, "charge": -0.81, "hydrogen_bonds_accepted": 0, "angle_from_the_leaving_atom": 91}, {"atoms": "Cd2–O10", "group": "OH₂", "length_ang": 2.389, "bond_order": 0.09, "charge": -0.83, "hydrogen_bonds_accepted": 0, "angle_from_the_leaving_atom": 90}]}, {"point": "held point 3", "what": "No lower saddle was found for this part, in which Se5–Br7 forms. In its place this is the structure relaxed with Se5–Br7 held apart, from which DFT falls to the bonded side when it's let go.", "force_left_on_that_bond_eV_per_ang": 0.13, "free_energy_at_25_C_kJ_per_mol": {"ωB97M-V": -81.2, "PBE0-D3(BJ)": -75.3, "r²SCAN-D4": -82.7, "LC-ωPBE-D3(BJ)": -81.5, "ωB97M-V in C-PCM": -87.9}, "energy_without_thermal_terms_by_ωB97M-V_kJ_per_mol": -159.5, "centre": "Cd2", "centre's_charge": 1.54, "centre's_neighbours": [{"atoms": "Cd2–Se5", "group": "SeH(Br), which leaves", "length_ang": 2.95, "bond_order": 0.12, "charge": 0.12}, {"atoms": "Cd2–O1", "group": "OH", "length_ang": 2.172, "bond_order": 0.23, "charge": -1.09, "hydrogen_bonds_accepted": 1, "angle_from_the_leaving_atom": 101}, {"atoms": "Cd2–O3", "group": "OH₂", "length_ang": 2.361, "bond_order": 0.1, "charge": -0.81, "hydrogen_bonds_accepted": 0, "angle_from_the_leaving_atom": 83}, {"atoms": "Cd2–O4", "group": "OH₂", "length_ang": 2.394, "bond_order": 0.09, "charge": -0.83, "hydrogen_bonds_accepted": 0, "angle_from_the_leaving_atom": 90}, {"atoms": "Cd2–O8", "group": "OH₂", "length_ang": 2.402, "bond_order": 0.09, "charge": -0.82, "hydrogen_bonds_accepted": 0, "angle_from_the_leaving_atom": 86}, {"atoms": "Cd2–O10", "group": "OH₂", "length_ang": 2.4, "bond_order": 0.08, "charge": -0.81, "hydrogen_bonds_accepted": 0, "angle_from_the_leaving_atom": 165}], "other_changing_bonds": [{"atoms": "Se5–Br7", "length_ang": 3.996, "bond_order": 0}]}, {"point": "intermediate 3", "what": "an intermediate with the bond whole, and no new group other than water on the metal, after the oxidant has split", "molecules": "CdSeH₁₀O₅Br₂ + H₂O", "free_energy_at_25_C_kJ_per_mol": {"ωB97M-V": -97.9, "PBE0-D3(BJ)": -107.8, "r²SCAN-D4": -121.7, "LC-ωPBE-D3(BJ)": -93.6, "ωB97M-V in C-PCM": -106.9}, "energy_without_thermal_terms_by_ωB97M-V_kJ_per_mol": -176.2, "centre": "Cd2", "centre's_charge": 1.53, "centre's_neighbours": [{"atoms": "Cd2–Se5", "group": "SeH(Br)(Br), which leaves", "length_ang": 2.912, "bond_order": 0.14, "charge": 0.12}, {"atoms": "Cd2–O1", "group": "OH", "length_ang": 2.178, "bond_order": 0.22, "charge": -1.09, "hydrogen_bonds_accepted": 1, "angle_from_the_leaving_atom": 99}, {"atoms": "Cd2–O3", "group": "OH₂", "length_ang": 2.421, "bond_order": 0.08, "charge": -0.8, "hydrogen_bonds_accepted": 0, "angle_from_the_leaving_atom": 86}, {"atoms": "Cd2–O4", "group": "OH₂", "length_ang": 2.376, "bond_order": 0.09, "charge": -0.83, "hydrogen_bonds_accepted": 0, "angle_from_the_leaving_atom": 166}, {"atoms": "Cd2–O8", "group": "OH₂", "length_ang": 2.406, "bond_order": 0.09, "charge": -0.81, "hydrogen_bonds_accepted": 0, "angle_from_the_leaving_atom": 93}, {"atoms": "Cd2–O10", "group": "OH₂", "length_ang": 2.378, "bond_order": 0.1, "charge": -0.8, "hydrogen_bonds_accepted": 0, "angle_from_the_leaving_atom": 86}]}, {"point": "saddle 1", "what": "Between the two ends of its descents, Cd2–Br6 forms.", "unstable_mode_per_cm": "33i", "that_mode_mostly_changes": ["Cd2–Br6"], "free_energy_at_25_C_kJ_per_mol": {"ωB97M-V": -92.4, "PBE0-D3(BJ)": -108.6, "r²SCAN-D4": -119.8, "LC-ωPBE-D3(BJ)": -90.5, "ωB97M-V in C-PCM": -100.9}, "energy_without_thermal_terms_by_ωB97M-V_kJ_per_mol": -174.9, "centre": "Cd2", "centre's_charge": 1.52, "centre's_neighbours": [{"atoms": "Cd2–Se5", "group": "SeH(Br)(Br), which leaves", "length_ang": 2.734, "bond_order": 0.2, "charge": 0.13}, {"atoms": "Cd2–O1", "group": "OH₂", "length_ang": 2.335, "bond_order": 0.11, "charge": -0.83, "hydrogen_bonds_accepted": 0, "angle_from_the_leaving_atom": 141}, {"atoms": "Cd2–O4", "group": "OH", "length_ang": 2.189, "bond_order": 0.19, "charge": -1.02, "hydrogen_bonds_accepted": 2, "angle_from_the_leaving_atom": 123}, {"atoms": "Cd2–Br6", "group": "Br(Se)", "length_ang": 3.252, "bond_order": 0.04, "charge": -0.62, "hydrogen_bonds_accepted": 0, "angle_from_the_leaving_atom": 54}, {"atoms": "Cd2–O9", "group": "OH₂", "length_ang": 2.378, "bond_order": 0.1, "charge": -0.83, "hydrogen_bonds_accepted": 0, "angle_from_the_leaving_atom": 93}, {"atoms": "Cd2–O10", "group": "OH₂", "length_ang": 2.404, "bond_order": 0.09, "charge": -0.8, "hydrogen_bonds_accepted": 0, "angle_from_the_leaving_atom": 89}]}, {"point": "intermediate 4", "what": "an intermediate with the bond whole, and a new group other than water on the metal, after the oxidant has split", "molecules": "CdSeH₆O₃Br₂ + 3 H₂O", "free_energy_at_25_C_kJ_per_mol": {"ωB97M-V": -108.2, "PBE0-D3(BJ)": -118.9, "r²SCAN-D4": -122.5, "LC-ωPBE-D3(BJ)": -108.7, "ωB97M-V in C-PCM": -117.5}, "energy_without_thermal_terms_by_ωB97M-V_kJ_per_mol": -193.3, "centre": "Cd2", "centre's_charge": 1.5, "centre's_neighbours": [{"atoms": "Cd2–Se5", "group": "SeH(Br)(Br), which leaves", "length_ang": 2.979, "bond_order": 0.09, "charge": 0.1}, {"atoms": "Cd2–O1", "group": "OH₂", "length_ang": 2.32, "bond_order": 0.1, "charge": -0.83, "hydrogen_bonds_accepted": 0, "angle_from_the_leaving_atom": 89}, {"atoms": "Cd2–O3", "group": "OH₂", "length_ang": 2.361, "bond_order": 0.1, "charge": -0.84, "hydrogen_bonds_accepted": 0, "angle_from_the_leaving_atom": 168}, {"atoms": "Cd2–O4", "group": "OH", "length_ang": 2.155, "bond_order": 0.22, "charge": -1.02, "hydrogen_bonds_accepted": 2, "angle_from_the_leaving_atom": 102}, {"atoms": "Cd2–Br6", "group": "Br(Se)", "length_ang": 2.652, "bond_order": 0.25, "charge": -0.7, "hydrogen_bonds_accepted": 0, "angle_from_the_leaving_atom": 66}]}, {"point": "saddle 2", "what": "Between the two ends of its descents, Cd2–Se5 breaks.", "unstable_mode_per_cm": "17i", "that_mode_mostly_changes": ["Cd2–Se5"], "free_energy_at_25_C_kJ_per_mol": {"ωB97M-V": -100.7, "PBE0-D3(BJ)": -110.5, "r²SCAN-D4": -113.5, "LC-ωPBE-D3(BJ)": -100.8, "ωB97M-V in C-PCM": -107.6}, "energy_without_thermal_terms_by_ωB97M-V_kJ_per_mol": -189.2, "centre": "Cd2", "centre's_charge": 1.5, "centre's_neighbours": [{"atoms": "Cd2–Se5", "group": "SeH(Br)(Br), which leaves", "length_ang": 3.168, "bond_order": 0.06, "charge": 0.09}, {"atoms": "Cd2–O1", "group": "OH₂", "length_ang": 2.313, "bond_order": 0.11, "charge": -0.83, "hydrogen_bonds_accepted": 0, "angle_from_the_leaving_atom": 81}, {"atoms": "Cd2–O3", "group": "OH₂", "length_ang": 2.333, "bond_order": 0.1, "charge": -0.85, "hydrogen_bonds_accepted": 0, "angle_from_the_leaving_atom": 85}, {"atoms": "Cd2–O4", "group": "OH", "length_ang": 2.166, "bond_order": 0.21, "charge": -1.02, "hydrogen_bonds_accepted": 2, "angle_from_the_leaving_atom": 174}, {"atoms": "Cd2–Br6", "group": "Br(Se)", "length_ang": 2.63, "bond_order": 0.27, "charge": -0.68, "hydrogen_bonds_accepted": 0, "angle_from_the_leaving_atom": 63}]}, {"point": "the products' complex", "molecules": "CdSeH₈O₄Br₂ + 2 H₂O", "free_energy_at_25_C_kJ_per_mol": {"ωB97M-V": -168.4, "PBE0-D3(BJ)": -153.2, "r²SCAN-D4": -157.8, "LC-ωPBE-D3(BJ)": -166.8, "ωB97M-V in C-PCM": -185.8}, "energy_without_thermal_terms_by_ωB97M-V_kJ_per_mol": -248.8, "centre": "Cd2", "centre's_charge": 1.47, "centre's_neighbours": [{"atoms": "Cd2–Se5", "group": "SeH(O), which leaves", "length_ang": 3.73, "bond_order": 0, "charge": 0.31}, {"atoms": "Cd2–O3", "group": "OH₂", "length_ang": 2.394, "bond_order": 0.09, "charge": -0.82, "hydrogen_bonds_accepted": 0}, {"atoms": "Cd2–O4", "group": "OH₂", "length_ang": 2.428, "bond_order": 0.07, "charge": -0.81, "hydrogen_bonds_accepted": 0}, {"atoms": "Cd2–Br6", "group": "Br", "length_ang": 2.663, "bond_order": 0.25, "charge": -0.81, "hydrogen_bonds_accepted": 0}, {"atoms": "Cd2–Br7", "group": "Br", "length_ang": 2.698, "bond_order": 0.23, "charge": -0.77, "hydrogen_bonds_accepted": 1}, {"atoms": "Cd2–O8", "group": "OH(Se)", "length_ang": 2.417, "bond_order": 0.08, "charge": -0.81, "hydrogen_bonds_accepted": 0}, {"atoms": "Cd2–O10", "group": "OH₂", "length_ang": 2.474, "bond_order": 0.07, "charge": -0.8, "hydrogen_bonds_accepted": 0}]}], "barrier": {"at_25_C_kJ_per_mol": {"ωB97M-V": 11.3, "PBE0-D3(BJ)": 14.0, "r²SCAN-D4": 23.3, "LC-ωPBE-D3(BJ)": 8.2, "ωB97M-V in C-PCM": 9.8}, "range_over_the_methods_kJ_per_mol": 15.1, "that_range_as_percent_of_ωB97M-V's_barrier": 134, "by_ωB97M-V_it_runs": "from the separate reactants to held point 1", "its_parts_by_ωB97M-V_kJ_per_mol": {"energy_in_a_vacuum": -159.7, "the_continuum": 91.9, "zero_point_energy": 14.5, "thermal_enthalpy": -7.4, "minus_T_times_entropy": 72.0}, "the_same_rise_by_the_structures'_B3LYP-D4_kJ_per_mol": 10.2}, "rates": [{"celsius": 25, "barrier_by_ωB97M-V_kJ_per_mol": 11.3, "log10_of_the_rate_per_second_with_1_mol_per_L_of_etchant": {"ωB97M-V": 10.8, "PBE0-D3(BJ)": 10.3, "r²SCAN-D4": 8.7, "LC-ωPBE-D3(BJ)": 11.4, "ωB97M-V in C-PCM": 11.1}}, {"celsius": 80, "barrier_by_ωB97M-V_kJ_per_mol": 24.2, "log10_of_the_rate_per_second_with_1_mol_per_L_of_etchant": {"ωB97M-V": 9.3, "PBE0-D3(BJ)": 10.0, "r²SCAN-D4": 9.3, "LC-ωPBE-D3(BJ)": 9.7, "ωB97M-V in C-PCM": 11.3}}], "other_minima": [{"point": "intermediate 5", "what": "an intermediate with the bond whole, and no new group other than water on the metal, after the oxidant has split", "molecules": "CdSeH₁₀O₅Br⁺ + Br⁻ + H₂O", "free_energy_at_25_C_kJ_per_mol": {"ωB97M-V": -77.9, "PBE0-D3(BJ)": -89.3, "r²SCAN-D4": -97.9, "LC-ωPBE-D3(BJ)": -79.7, "ωB97M-V in C-PCM": -84.6}, "energy_without_thermal_terms_by_ωB97M-V_kJ_per_mol": -162.1, "centre": "Cd2", "centre's_charge": 1.55, "centre's_neighbours": [{"atoms": "Cd2–Se5", "group": "SeH(Br)(O), which leaves", "length_ang": 2.913, "bond_order": 0.14, "charge": 0.22}, {"atoms": "Cd2–O1", "group": "OH₂", "length_ang": 2.288, "bond_order": 0.12, "charge": -0.84, "hydrogen_bonds_accepted": 0, "angle_from_the_leaving_atom": 90}, {"atoms": "Cd2–O3", "group": "OH₂", "length_ang": 2.361, "bond_order": 0.1, "charge": -0.82, "hydrogen_bonds_accepted": 0, "angle_from_the_leaving_atom": 171}, {"atoms": "Cd2–O4", "group": "OH", "length_ang": 2.161, "bond_order": 0.23, "charge": -1.05, "hydrogen_bonds_accepted": 1, "angle_from_the_leaving_atom": 87}, {"atoms": "Cd2–O9", "group": "OH₂", "length_ang": 2.314, "bond_order": 0.12, "charge": -0.81, "hydrogen_bonds_accepted": 0, "angle_from_the_leaving_atom": 88}]}], "ways_into_side_wells": [{"from": "intermediate 2", "to": "intermediate 5", "point": "saddle 3", "what": "Between the two ends of its descents, Se5–O10 forms.", "unstable_mode_per_cm": "68i", "that_mode_mostly_changes": ["Se5–O10"], "free_energy_at_25_C_kJ_per_mol": {"ωB97M-V": -82.5, "PBE0-D3(BJ)": -77.2, "r²SCAN-D4": -84.2, "LC-ωPBE-D3(BJ)": -82.8, "ωB97M-V in C-PCM": -89.5}, "energy_without_thermal_terms_by_ωB97M-V_kJ_per_mol": -162.3, "note": "By ωB97M-V, with the thermal terms, it lies under a neighbouring minimum, and so is no barrier from that side.", "centre": "Cd2", "centre's_charge": 1.54, "centre's_neighbours": [{"atoms": "Cd2–Se5", "group": "SeH(Br), which leaves", "length_ang": 2.97, "bond_order": 0.11, "charge": 0.09}, {"atoms": "Cd2–O1", "group": "OH₂", "length_ang": 2.423, "bond_order": 0.09, "charge": -0.84, "hydrogen_bonds_accepted": 0, "angle_from_the_leaving_atom": 84}, {"atoms": "Cd2–O3", "group": "OH₂", "length_ang": 2.377, "bond_order": 0.09, "charge": -0.81, "hydrogen_bonds_accepted": 0, "angle_from_the_leaving_atom": 173}, {"atoms": "Cd2–O4", "group": "OH₂", "length_ang": 2.345, "bond_order": 0.11, "charge": -0.81, "hydrogen_bonds_accepted": 0, "angle_from_the_leaving_atom": 89}, {"atoms": "Cd2–O8", "group": "OH", "length_ang": 2.179, "bond_order": 0.22, "charge": -1.1, "hydrogen_bonds_accepted": 1, "angle_from_the_leaving_atom": 87}, {"atoms": "Cd2–O9", "group": "OH₂", "length_ang": 2.392, "bond_order": 0.09, "charge": -0.8, "hydrogen_bonds_accepted": 0, "angle_from_the_leaving_atom": 93}], "other_changing_bonds": [{"atoms": "Se5–O10", "length_ang": 3.132, "bond_order": 0}]}], "net_reaction": {"about": "That bond's reaction with the neutral reagent, between separate molecules in the continuum with no explicit water, each at 1 mol/L but for water, which is pure. The path's own products may differ from these, as by taking up water. Against eight measured equilibria, ωB97M-V's net reactions are 28 kJ/mol (109%) too favourable for the four in which HF replaces a borate's OH, and 6 (47%) off on average for the rest.", "smiles": "BrBr + [OH][Cd](<-[OH2])(<-[OH2])[SeH] >> [OH][Cd](<-[OH2])(<-[OH2])[Br] + [SeH]Br", "free_energy_at_25_C_kJ_per_mol": {"ωB97M-V": -114.0, "PBE0-D3(BJ)": -109.7, "r²SCAN-D4": -110.9, "LC-ωPBE-D3(BJ)": -113.0, "CCSD(T)": -111.7, "ωB97M-V in C-PCM": -106.1}, "energy_without_thermal_terms_by_ωB97M-V_kJ_per_mol": -113.8}, "other_saddles_or_held_points": {"about": "These are the structures' own B3LYP-D4 energies, with no thermal terms, above the reactants' complex. None is on the paths above.", "list": [{"between": ["an intermediate with the bond whole, and a new group other than water on the metal, after the oxidant has split", "an intermediate with the bond whole, and a new group other than water on the metal, after the oxidant has split"], "is_a_saddle": true, "energy_kJ_per_mol": -132.2, "changing_bonds_ang": ["Cd–Br 3.41", "Se–Br 2.91"]}, {"between": ["an intermediate with the bond whole, and a new group other than water on the metal, after the oxidant has split", "an intermediate with the bond whole, and a new group other than water on the metal, after the oxidant has split"], "is_a_saddle": true, "energy_kJ_per_mol": -125.9, "changing_bonds_ang": ["O–H 1.28", "Se–O 2.18", "O–H 1.14"]}, {"between": ["the products' complex", "an intermediate with the bond whole, and a new group other than water on the metal, after the oxidant has split"], "is_a_saddle": true, "energy_kJ_per_mol": -111.5, "changing_bonds_ang": ["Cd–O 2.76", "Cd–Se 3.18"]}, {"between": ["an intermediate with the bond whole, and no new group other than water on the metal, after the oxidant has split", "an intermediate with the bond whole, and a new group other than water on the metal, after the oxidant has split"], "is_a_saddle": true, "energy_kJ_per_mol": -111.0, "changing_bonds_ang": ["Cd–Br 3.47"]}, {"between": ["the products' complex", "an intermediate with the bond whole, and a new group other than water on the metal, after the oxidant has split"], "is_a_saddle": false, "energy_kJ_per_mol": -107.2, "changing_bonds_ang": ["Se–O 3.46"]}, {"between": ["an intermediate with the bond whole, and a new group other than water on the metal, after the oxidant has split", "an intermediate with the bond whole, and a new group other than water on the metal, after the oxidant has split"], "is_a_saddle": false, "energy_kJ_per_mol": -105.5, "changing_bonds_ang": ["Se–O 3.46"]}, {"between": ["intermediate 5", "an intermediate with the bond whole, and no new group other than water on the metal, after the oxidant has split"], "is_a_saddle": true, "energy_kJ_per_mol": -87.6, "changing_bonds_ang": ["O–H 1.29", "O–H 1.14"]}, {"between": ["the products' complex", "an intermediate with the bond whole, and no new group other than water on the metal, after the oxidant has split"], "is_a_saddle": true, "energy_kJ_per_mol": -72.4, "changing_bonds_ang": ["Cd–Se 3.76", "O–H 1.51", "O–H 1.04"]}, {"between": ["intermediate 2", "intermediate 1"], "is_a_saddle": false, "energy_kJ_per_mol": -58.5, "changing_bonds_ang": ["Br–Br 4.20"]}]}, "starts_in_the_search": 7404, "doubts": ["Some of these results are doubtful; see the notes after them."], "series": ["Cd(OH)(H₂O)₂ bound to a chalcogen, in which what changes is the group that leaves", "Cd(OH)(H₂O)₂–SeH with each etchant"], "structures_ang": {"the separate cluster": ["O -1.978 -0.094 1.441", "Cd -0.299 -0.751 0.345", "O 1.043 1.238 0.693", "O -1.027 0.287 -1.712", "Se 1.343 -2.600 -0.281", "H -2.199 -0.763 2.105", "H 0.652 1.797 1.385", "H 1.923 1.005 1.032", "H -1.322 1.201 -1.564", "H -0.291 0.363 -2.340", "H 2.155 -1.682 -1.102"], "the reactants' complex": ["O -0.781 -1.514 -0.303", "Cd 0.108 -0.056 1.021", "O -1.978 0.636 1.869", "O 0.075 1.680 -0.602", "Se 2.102 0.318 2.587", "Br 3.002 -2.818 -2.478", "Br 3.032 -0.643 -1.509", "O 2.892 1.679 -0.421", "O -0.782 -0.066 -2.507", "O -3.259 -1.334 0.554", "H -0.289 -2.348 -0.300", "H -2.599 -0.056 1.510", "H -2.019 0.556 2.835", "H -0.227 1.201 -1.417", "H 1.020 1.894 -0.741", "H 1.505 1.538 3.162", "H 2.870 1.445 0.536", "H 3.697 2.206 -0.552", "H -0.813 -0.711 -1.735", "H -1.701 0.037 -2.795", "H -3.515 -2.100 1.088", "H -2.342 -1.547 0.197"], "held point 1": ["O 0.561 -1.584 -0.718", "Cd 1.382 -0.103 0.633", "O -0.743 0.666 1.334", "O 1.388 1.596 -1.013", "Se 3.202 0.149 2.413", "Br -2.529 -3.958 2.971", "Br -0.493 -2.818 3.157", "O -0.750 3.100 -0.030", "O 0.709 -0.203 -2.954", "O -1.996 -1.135 -0.293", "H 0.976 -2.452 -0.616", "H -0.852 1.552 0.920", "H -1.355 0.066 0.837", "H 0.648 2.199 -0.777", "H 1.096 1.105 -1.822", "H 3.890 -1.092 2.012", "H -0.557 3.923 0.448", "H -1.501 3.312 -0.607", "H 0.633 -0.835 -2.174", "H -0.185 -0.144 -3.324", "H -2.464 -1.894 0.083", "H -1.060 -1.451 -0.478"], "intermediate 1": ["O 1.132 -2.389 0.994", "Cd 0.584 -0.258 0.058", "O -0.045 1.527 -1.035", "O 0.810 -1.589 -1.963", "Se 0.701 0.719 2.717", "Br -1.428 1.908 2.469", "Br -4.026 3.149 1.666", "O 2.980 -0.007 -0.194", "O -1.655 -1.105 0.159", "O -2.644 1.182 -0.855", "H -2.997 1.778 -0.166", "H 0.047 -2.183 -2.051", "H 0.258 1.441 -1.950", "H 0.756 -1.007 -2.739", "H 1.868 -2.306 1.623", "H 1.530 1.881 2.342", "H 3.275 -0.463 -1.000", "H 3.203 0.926 -0.343", "H -2.187 -0.320 -0.147", "H 1.457 -2.996 0.309", "H -1.959 -1.300 1.059", "H -1.662 1.413 -0.953"], "held point 2": ["O -0.667 -1.940 1.752", "Cd 0.265 0.205 1.140", "O -1.747 0.524 -0.100", "O -0.209 1.301 2.931", "Se 1.649 2.556 0.000", "Br 0.820 2.434 -2.224", "Br -1.066 0.782 -5.337", "O 1.007 -0.933 -0.773", "O -1.133 -0.711 -2.453", "O 2.383 -0.680 1.945", "H 3.068 -0.602 1.261", "H -1.628 0.159 -1.012", "H -1.973 1.460 -0.215", "H -0.739 0.720 3.495", "H -1.637 -1.899 1.764", "H 0.612 3.503 0.455", "H 0.296 -0.915 -1.462", "H 1.139 -1.871 -0.564", "H -1.633 -1.526 -2.618", "H -0.419 -2.183 2.659", "H -1.095 -0.241 -3.327", "H 2.709 -0.142 2.684"], "intermediate 2": ["O 2.031 -0.318 -0.778", "Cd -0.067 -0.010 -0.287", "O -0.929 -0.049 -2.515", "O -2.333 0.386 0.283", "Se 0.251 0.246 2.633", "Br -2.847 -2.079 2.471", "Br 1.835 -1.492 2.966", "O 2.787 2.129 -0.328", "O -0.727 -2.306 -0.069", "O 0.112 2.360 -0.535", "H 2.406 -0.979 -0.178", "H 2.605 1.144 -0.508", "H -1.261 -0.935 -2.736", "H -2.910 0.290 -0.492", "H -2.635 -0.304 0.918", "H -0.940 -0.662 2.788", "H -0.232 0.124 -3.168", "H 3.324 2.438 -1.072", "H -1.330 -2.399 0.705", "H 0.032 -2.878 0.128", "H -0.270 2.814 0.231", "H 1.097 2.479 -0.456"], "held point 3": ["O -0.407 -2.013 -0.620", "Cd 0.120 -0.018 0.060", "O 0.715 2.206 0.585", "O -1.361 1.044 -1.492", "Se -1.848 0.395 2.219", "Br -3.682 -0.803 1.279", "Br 1.482 1.962 3.774", "O 1.653 -0.666 1.792", "O -2.130 -1.351 -2.446", "O 1.911 0.200 -1.523", "H -0.807 -2.499 0.115", "H 0.977 2.251 1.538", "H 1.504 2.480 0.091", "H -0.867 1.578 -2.134", "H -1.711 0.264 -2.001", "H -1.368 -0.754 3.012", "H 2.555 -0.751 1.443", "H 1.701 0.064 2.456", "H -1.473 -1.709 -1.753", "H -1.777 -1.624 -3.306", "H 2.051 -0.633 -2.004", "H 2.759 0.378 -1.084"], "intermediate 3": ["O 1.224 0.174 -1.557", "Cd -0.101 -0.100 0.149", "O 0.357 1.994 1.272", "O -1.873 1.081 -0.903", "Se 1.794 -1.262 2.031", "Br 0.098 -3.273 2.571", "Br 3.532 0.577 1.343", "O -0.921 -2.257 -0.531", "O -0.175 1.976 -2.790", "O -1.745 -0.459 1.830", "H 2.091 0.444 -1.219", "H 1.324 2.036 1.393", "H 0.149 2.739 0.684", "H -1.419 1.460 -1.704", "H -2.554 0.480 -1.243", "H 2.413 -2.151 1.035", "H -0.395 -2.578 -1.282", "H -0.726 -2.881 0.195", "H 0.462 1.296 -2.379", "H -0.301 1.697 -3.709", "H -1.730 0.265 2.478", "H -1.505 -1.257 2.337"], "saddle 1": ["O 0.665 -2.180 -0.129", "Cd 0.238 0.042 -0.707", "O 1.437 -1.381 2.323", "O 0.449 0.841 1.320", "Se -0.234 1.616 -2.891", "Br -0.082 -0.974 -3.779", "Br -0.608 3.940 -1.864", "O -2.113 1.084 1.809", "O -2.075 -0.433 -0.417", "O 2.589 0.156 -1.195", "H -0.152 -2.703 -0.122", "H 2.843 -0.364 -1.975", "H 0.903 -1.651 3.084", "H 1.090 -0.473 2.054", "H -2.279 0.094 0.403", "H -1.688 1.392 -2.846", "H -2.322 0.633 2.640", "H -1.106 1.057 1.729", "H 0.998 1.639 1.328", "H -2.585 -0.016 -1.129", "H 0.936 -2.087 0.826", "H 3.096 -0.232 -0.463"], "intermediate 4": ["O -2.014 0.921 -0.220", "Cd -0.111 0.195 -1.332", "O -0.706 -1.959 -0.572", "O 1.657 0.142 -0.101", "Se 0.099 2.871 -2.626", "Br -0.578 0.172 -3.942", "Br 0.377 4.850 -1.224", "O -1.617 -0.820 1.789", "O 0.791 0.206 2.384", "O 1.934 -2.484 0.007", "H -1.927 1.848 0.054", "H 0.183 -2.342 -0.365", "H -1.109 -1.765 0.305", "H 2.320 0.786 -0.387", "H 1.182 0.214 1.454", "H -1.368 3.007 -2.636", "H -2.157 -1.064 2.555", "H -0.746 -0.484 2.140", "H 1.994 -1.486 -0.064", "H 1.377 -0.365 2.903", "H -2.030 0.385 0.616", "H 2.446 -2.828 -0.739"], "saddle 2": ["O -0.490 2.087 0.710", "Cd 0.719 0.897 -0.863", "O -0.788 -0.884 -0.878", "O 2.086 -0.258 0.356", "Se -1.336 2.314 -2.814", "Br 1.699 2.136 -2.966", "Br -3.759 2.060 -2.588", "O -1.531 -0.195 1.698", "O 0.920 -0.675 2.675", "O 1.258 -2.649 -0.411", "H -1.027 1.380 1.154", "H -0.185 -1.663 -0.771", "H -1.231 -0.781 -0.004", "H 2.996 0.070 0.310", "H 1.433 -0.515 1.821", "H -1.243 1.171 -3.740", "H -2.258 -0.351 2.319", "H -0.689 -0.454 2.167", "H 1.729 -1.805 -0.143", "H 1.119 -1.590 2.924", "H -1.129 2.661 0.256", "H 1.708 -2.954 -1.212"], "the products' complex": ["O 1.332 -3.155 0.540", "Cd -1.015 0.614 -0.779", "O -0.583 0.298 1.554", "O -3.203 1.109 0.151", "Se 2.192 -0.383 -2.402", "Br -1.584 1.780 -3.104", "Br -1.355 -2.036 -1.151", "O 1.389 0.529 -1.014", "O 1.966 -0.650 1.308", "O -0.465 2.891 0.017", "H 0.515 -2.911 0.053", "H 1.845 -1.618 1.117", "H 1.724 0.132 -0.164", "H -0.615 1.158 2.000", "H -3.863 1.242 -0.548", "H 1.178 -1.461 -2.462", "H 1.028 -3.732 1.258", "H -0.554 3.472 -0.756", "H 2.773 -0.560 1.836", "H 0.353 -0.005 1.636", "H 0.481 2.923 0.237", "H -3.541 0.363 0.673"], "intermediate 5": ["O 0.426 -1.689 -0.777", "Cd -0.285 -0.126 0.734", "O 1.853 0.043 1.721", "O -1.394 -0.716 2.492", "Se -2.845 0.077 -0.642", "Br -1.941 1.085 -2.777", "Br 3.584 1.752 -0.521", "O -3.635 -0.469 1.421", "O 0.299 1.883 -0.254", "O 2.013 -0.409 -2.493", "H 0.943 -2.387 -0.345", "H 2.235 -0.828 1.916", "H 2.490 0.477 1.105", "H -1.252 -0.066 3.196", "H 2.654 -0.967 -2.961", "H -3.145 1.431 -0.156", "H -4.030 -1.352 1.329", "H -2.731 -0.598 1.962", "H -0.117 1.955 -1.133", "H 1.273 1.941 -0.415", "H 2.560 0.221 -1.970", "H 1.047 -1.257 -1.431"], "saddle 3": ["O 0.972 0.501 -1.752", "Cd -0.049 0.414 0.443", "O -0.290 2.776 0.539", "O -2.032 0.495 -0.807", "Se 0.028 -2.524 0.018", "Br -2.176 -3.219 0.597", "Br -1.256 -1.321 -3.456", "O 1.887 0.199 1.419", "O -1.524 0.222 2.316", "O 2.788 -1.183 -0.609", "H 1.733 -0.103 -1.578", "H -0.089 3.134 1.419", "H -1.204 3.050 0.359", "H -2.784 0.121 -0.320", "H -1.943 -0.058 -1.620", "H -0.354 -2.246 -1.409", "H 3.753 -1.229 -0.674", "H 2.295 1.074 1.495", "H -1.490 1.029 2.855", "H 0.393 0.012 -2.378", "H -1.237 -0.488 2.914", "H 2.578 -0.655 0.231"]}, "notes_on_the_results": {"doubts": ["For intermediate 1: a further imaginary mode of 134i cm⁻¹ remained, though it was pushed along that mode and relaxed again.", "For saddle 2: the surface is so flat that the vibrations don't confirm it as a saddle.", "The highest point of the climb is held point 1, and no saddle, so the barrier is only a rough one."]}, "run_times": ["search by a learned potential (OrbMol-v2) plus a model of solvation, 6 runs (11 to 22 atoms): 93 to 2,631 s each on 16 vCPUs (AMD EPYC, Intel Xeon).", "convergence of saddles, with the descents to their ends, by B3LYP-D4 in C-PCM water, in PySCF, 31 runs (22 atoms): 427 to 2,815 s each on 8 vCPUs (AMD EPYC, Intel Xeon).", "relaxation of the lowest candidates by B3LYP-D4 in C-PCM water, in PySCF, 18 runs (22 atoms): 174 to 1,140 s each on 8 vCPUs (AMD EPYC, Intel Xeon).", "vibrations by B3LYP-D4 in C-PCM water, in PySCF, 20 runs (22 atoms): 805 to 2,008 s each on 16 vCPUs (AMD EPYC, Intel Xeon).", "def2-TZVPD single points in PySCF, in four functionals in SMD water, and in ωB97M-V also in C-PCM and a vacuum, 29 runs (22 atoms): 410 to 793 s each on 8 vCPUs (AMD EPYC, Intel Xeon).", "relaxation of the lowest candidates by B3LYP-D4 in C-PCM water, in PySCF, 6 runs (2 to 11 atoms): 14 to 311 s each on 4 vCPUs (AMD EPYC).", "vibrations by B3LYP-D4 in C-PCM water, in PySCF, 5 runs (2 to 11 atoms): 10 to 289 s each on 4 vCPUs (AMD EPYC).", "search by a learned potential (OrbMol-v2) plus a model of solvation, 3 runs (2 to 10 atoms): 11 to 234 s each on 4 vCPUs (AMD EPYC).", "def2-TZVPD single points in PySCF, in four functionals in SMD water, and in ωB97M-V also in C-PCM and a vacuum, 5 runs (2 to 11 atoms): 29 to 170 s each on 4 vCPUs (AMD EPYC)."]}